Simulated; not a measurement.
{"formula": "Ca3Pd4Si4", "space_group": "I-43m", "property": "electric field gradients and quadrupole couplings", "method": {"name": "r²SCAN", "program": "our DFT code", "known_error": "In our tests on 74 crystals, 83 quadrupole couplings of various elements lay typically 10% from the measured ones, and within 25% four times in five, though small ones can be far off."}, "notes": ["The gradients are for atoms at rest. Vzz is the tensor's principal value of largest size. A coupling is the size of eQVzz/h, for the isotope's tabulated quadrupole moment Q (Stone, IAEA, INDC(NDS)-0833, 2021).", "The gradient at Pd is what is left of large parts that cancel. In our repeats of gradients over 0.3 × 10²¹ V/m² that passed our other checks, our DFT code's and VASP's sizes differed by over a quarter at 3 of 36 sites of Pd and 12 of 55 of Pt."], "caution": "Some of these results are doubtful; see the notes after them.", "values": {"sites": {"Ca": {"Vzz_1e21_V_per_m2": -5.39, "asymmetry": 0.0, "Vzz_axis": "along ⟨100⟩", "isotope": "43Ca", "quadrupole_coupling_size_MHz": 5.31, "highest_NQR_line_MHz": 1.14}, "Pd": {"Vzz_1e21_V_per_m2": 0.92, "asymmetry": 0.0, "isotope": "105Pd", "quadrupole_coupling_size_MHz": 14.6, "highest_NQR_line_MHz": 4.39}, "Si": {"Vzz_1e21_V_per_m2": -4.06, "asymmetry": 0.0}}}, "structure": {"cell": {"a": 7.536}, "sites": [["Ca", "6b", 0, 0.5, 0.5], ["Pd", "8c", 0.1422, 0.1422, 0.1422], ["Si", "8c", 0.3181, 0.3181, 0.3181]], "relaxed_in": "r²SCAN", "starting_structure": "a calculated one from the Alexandria database"}, "ground_state": {"method": "r²SCAN", "program": "our DFT code", "energy_above_hull_meV_per_atom": 89, "magnetic_order": "none"}, "notes_on_the_results": {"notes": ["Among the atoms of Ca, Vzz lies along 3 different directions.", "At Pd and Si, a coarser mesh of k-points may change the gradient by up to a quarter, or by 0.04 × 10²¹ V/m² where it is small.", "The remaining notes are on the crystal's structure and ground state.", "Another structure of this formula, one from Alexandria in space group Immm, lies 71 meV per atom below the crystal."]}, "run_times": {"this_property": ["Our DFT code, r²SCAN single point with electric field gradients, 2 runs (11 atoms): 22 s (8×8×8 k-mesh) and 25 s (10×10×10 k-mesh) on 4 vCPUs (Intel Xeon)."]}}